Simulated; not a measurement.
{"formula": "MgS", "space_group": "P6_3mc", "property": "lattice thermal conductivity", "of": {"temperature_K": 600}, "method": {"name": "the phonons' Boltzmann equation with three-phonon, four-phonon and isotope scattering, and wave-like tunnelling between branches, on forces from r²SCAN", "program": "The DFT code, phono3py 4.13 and FourPhonon 1.3, with our own scripts for the force constants", "known_error": "In our test of r²SCAN near 300 K on 44 crystals that are bonded in three dimensions, it lay typically 13% above single crystals' measured values and 50% above polycrystals', and one in ten was off by a factor of 2."}, "notes": ["The conductivity is a mean over directions, for the perfect lattice as it is at 0 K, whether or not that survives to this temperature.", "The force constants were fitted to the forces in 90 randomly displaced supercells, with Born charges found by perturbation theory with r²SCAN.", "The strongest bonds set the cubic forces' share, which says little of a loosely held atom.", "The carriers' medians are weighted by the heat that each mode carries, and that of the free path needn't be the product of the other two. These medians follow whichever modes still carry the heat, so more scattering can raise them.", "Branches are counted from the lowest at each wavevector.", "The phonons' mesh has 675 wavevectors, and a listed mode's share of the heat is that of all its equivalent wavevectors together. The modes nearest Γ also stand for the longer waves that the mesh misses, so their shares, and those of the lowest frequencies, depend on the mesh. The four-phonon rates are sampled at random, so the lifetime and share of a mode that is scattered mostly that way can be far off.", "Tunnelling between branches is in the conductivity, and is left out of the shares of the heat and of the medians.", "An element's sites are numbered in the order in which the structure lists them.", "Wavevectors q are in the reciprocal axes of the conventional cell.", "The remaining notes are on the crystal's structure and ground state.", "The gap in r²SCAN is typically 20 to 30% too narrow, by our tests."], "values": {"conductivity_W_per_m_K": 13, "conductivity_by_axis_W_per_m_K": {"a": 14, "b": 14, "c": 11}, "isotopically_pure_conductivity_W_per_m_K": 13, "conductivity_in_100_nm_grains_W_per_m_K": 8.7, "conductivity_by_axis_within_one_100_nm_grain_W_per_m_K": {"a": 9.6, "b": 9.6, "c": 6.8}, "frequency_below_which_heat_is_carried_in_100_nm_grains_cm-1": {"50%": 115, "90%": 219}, "percent_of_heat_by_the_lowest_three_branches_in_100_nm_grains": 23, "lattice_thermal_diffusivity_mm2_per_s": 7.2, "isochoric_heat_capacity_MJ_per_m3_K": 1.76, "heat_carriers": {"median_free_path_nm": 25, "median_speed_km_per_s": 3.2, "median_lifetime_ps": 6.9, "percent_of_heat_capacity_that_carries_half_the_heat": 3.8}, "frequency_below_which_heat_is_carried_cm-1": {"50%": 95, "90%": 190}, "percent_of_heat_by_frequency_cm-1": {"0 to 25": 3, "25 to 50": 21, "50 to 75": 15, "75 to 100": 13, "100 to 125": 14, "125 to 150": 13, "150 to 175": 8, "175 to 200": 4, "200 to 225": 2, "225 to 250": 2, "over 250": 5}, "percent_of_heat_by_branch": {"1": 9, "2": 12, "3": 12, "4": 6, "5": 11, "6": 3, "7 to 36": 46}, "modes_that_carry_the_most_heat": [{"branch": 3, "at": "q = (1/15, 0, 0)", "equivalent_wavevectors": 6, "frequency_cm-1": 42, "speed_km_per_s": 6.4, "lifetime_ps": 75, "percent_of_heat": 6.3}, {"branch": 5, "at": "q = (1/15, 0, 1/3)", "equivalent_wavevectors": 12, "frequency_cm-1": 54, "speed_km_per_s": 6.2, "lifetime_ps": 36, "percent_of_heat": 4.9}, {"branch": 2, "at": "q = (1/15, 0, 1/3)", "equivalent_wavevectors": 12, "frequency_cm-1": 30, "speed_km_per_s": 4.0, "lifetime_ps": 57, "percent_of_heat": 3.2}, {"branch": 5, "at": "q = (0, 0, 1/3)", "equivalent_wavevectors": 2, "frequency_cm-1": 41, "speed_km_per_s": 7.0, "lifetime_ps": 58, "percent_of_heat": 2.0}, {"branch": 1, "at": "q = (1/15, 0, 1/3)", "equivalent_wavevectors": 12, "frequency_cm-1": 26, "speed_km_per_s": 3.0, "lifetime_ps": 54, "percent_of_heat": 1.7}, {"branch": 2, "at": "q = (1/15, 1/15, 1/3)", "equivalent_wavevectors": 12, "frequency_cm-1": 41, "speed_km_per_s": 3.4, "lifetime_ps": 37, "percent_of_heat": 1.2}, {"branch": 1, "at": "q = (1/15, 0, 0)", "equivalent_wavevectors": 6, "frequency_cm-1": 20, "speed_km_per_s": 3.0, "lifetime_ps": 66, "percent_of_heat": 1.2}, {"branch": 2, "at": "q = (1/15, 0, 0)", "equivalent_wavevectors": 6, "frequency_cm-1": 20, "speed_km_per_s": 3.1, "lifetime_ps": 59, "percent_of_heat": 1.2}], "heat_capacity_weighted_anharmonic_linewidth_percent_of_frequency": 1.9, "that_linewidth_without_four_phonon_scattering_percent": 0.8, "cubic_forces_at_classical_thermal_displacements_percent_of_harmonic": 30, "four_phonon_percent_of_heat_carrying_phonons_scattering": 21, "tunnelling_percent_of_conductivity": 4}, "structure": {"cell": {"a": 4.011, "c": 19.543}, "sites": [["Mg", "2a", 0, 0, 0], ["Mg", "2b", "1/3", "2/3", 0.166], ["Mg", "2b", "1/3", "2/3", 0.833], ["S", "2a", 0, 0, 0.1253], ["S", "2b", "1/3", "2/3", 0.2916], ["S", "2b", "1/3", "2/3", 0.9586]], "relaxed_in": "r²SCAN", "starting_structure": "a calculated one from the Alexandria database"}, "ground_state": {"method": "r²SCAN", "program": "dft", "energy_above_hull_meV_per_atom": 29, "magnetic_order": "none"}, "notes_on_the_results": {"notes": ["The conductivity would be 32% higher without four-phonon scattering, and 5% lower in the relaxation-time approximation.", "Our own correction for the longest sound waves, which phono3py's mesh samples poorly, gives 8% of the conductivity.", "The grains' walls are taken to scatter every phonon. The conductivity in grains includes 0.50 W/(m K) of tunnelling, which was calculated again with the walls' scattering added to the modes' widths. The values by axis within one grain include tunnelling.", "Tunnelling isn't calculated again for the mean values without four-phonon scattering and with one isotope of each element, but is held at 0.50 W/(m K).", "By the fitted force constants, the lowest optical mode at Γ is 47 cm⁻¹, moving the atoms mostly perpendicular to c, with 56% of its kinetic energy on S (36% on S3 and 18% on S1) and 44% on Mg (28% on Mg1 and 12% on Mg2); and the lowest mode of the waves that double the cell, at A, is 25 cm⁻¹, moving the atoms mostly perpendicular to c, with 57% of its kinetic energy on S (19% on S3 and 19% on S1) and 43% on Mg (15% on Mg1 and 14% on Mg3). Under 40 cm⁻¹ the fit can be off by tens of cm⁻¹, and can hide a weak instability. A mode can be low because its atoms are heavy, so these shares needn't show which atom is held most loosely.", "A separate calculation of its harmonic spectrum, by frozen waves, found no imaginary mode at its own wavevectors.", "The remaining notes are on the crystal's structure and ground state.", "The crystal lies 29 meV per atom above another structure of this formula, a measured one (COD 9008672) in space group Fm-3m."]}, "run_times": {"this_property": ["Drawing of randomly displaced supercells: 1 s on 4 vCPUs (AMD EPYC).", "r²SCAN single point, 76 runs: from 5 s (60 atoms, 4 k-points) to 25 s (60 atoms, 24 k-points) on 16 vCPUs (AMD EPYC), summing to 11 min.", "r²SCAN single point, 18 runs: from 15 s (36 atoms, 8 k-points) to 20 s (36 atoms, 9 k-points) on 4 vCPUs (AMD EPYC), summing to 5.2 min.", "r²SCAN DFPT permittivity and Born charges with their ground state (12 atoms, 72 k-points, further k-points of its own for the field's response): 13 s on 16 vCPUs (AMD EPYC).", "phono3py and FourPhonon, phonon Boltzmann transport with three-phonon scattering and randomly sampled four-phonon processes, after a fit of force constants to given forces (12 atoms, 675 three-phonon q-points): 2.3 min on 16 vCPUs (Intel Xeon).", "Together these used 4.1 vCPU-hours."]}}